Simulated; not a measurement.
{"formula": "InTaO4", "space_group": "P2/c", "property": "point defect", "of": {"defect": "Ti on Ta's site"}, "method": {"name": "HSE06 supercell at one k-point, with the atoms held where r²SCAN left them after a search in PBEsol, and corrected for its size", "program": "VASP 6.6.1, with our DFT code for the band gap and the permittivities, and pydefect 0.10.1 for the correction", "known_error": "Only two deep acceptors' levels were checked, which were 0.06 and 0.13 eV deeper than measured."}, "notes": ["Charges from +3 to −2 were calculated, in a supercell of 96 atoms whose images lie 11.3 Å apart. There, at one mean-value k-point, away from Γ, VASP relaxed 17 defect structures with PBEsol, and then, with r²SCAN, the best at each charge that the defect held. A relaxation stops, often at its first step in the second functional, once it is predicted to gain under 4 meV more in the first or 8 meV in the second, and that gain is counted. One that runs out of steps may have up to 50 meV left. The size correction (after Kumagai and Oba) uses a static permittivity of 15 to 21 by axis.", "VASP then ran HSE06 on six of the defect's structures and on the perfect cell, with the atoms held. Those are the states that were stable in r²SCAN or might become so, and the hybrid hasn't tested any other charge. The valence-band top is the perfect cell's highest level, moved by r²SCAN's step from its k-point to the true top, and the gap of 5.3 eV is HSE06's by our DFT code. These values leave out spin–orbit coupling, which hardly changes the ground state's gap.", "This Ti has no valence electron left to give once the defect's charge is −1, so at +3 the further holes are on the host's atoms, some of which may have formed a new bond. Only the nearest neighbours are listed, so longer bonds may be left out.", "The remaining notes are on the crystal's structure and ground state.", "In a wide-gap oxide of Ti, V, Nb, Ta, Mo or W, the gap in r²SCAN is typically 0 to 15% below the measured edge of absorption, by our tests."], "caution": "Some of these results are doubtful; see the notes after them.", "values": {"host_band_gap_eV": 5.3, "stable_charges": null, "transition_levels": [{"charges": "+3/+2", "above_valence_band_eV": 0.77, "below_conduction_band_eV": 4.53}, {"charges": "+2/0", "above_valence_band_eV": null, "below_conduction_band_eV": null}, {"charges": "0/-1", "above_valence_band_eV": 1.12, "below_conduction_band_eV": 4.18}, {"charges": "-1/-2", "above_valence_band_eV": 5.17, "below_conduction_band_eV": 0.13}]}, "structure": {"cell": {"a": 4.842, "b": 5.799, "c": 5.168, "beta": 91.31}, "sites": [["In", "2e", 0, 0.1771, 0.25], ["Ta", "2f", 0.5, 0.6732, 0.25], ["O", "4g", 0.2404, 0.1202, 0.5993], ["O", "4g", 0.2856, 0.397, 0.0633]], "relaxed_in": "r²SCAN", "starting_structure": "a measured one from the Crystallography Open Database"}, "ground_state": {"method": "r²SCAN", "program": "our DFT code", "energy_above_hull_meV_per_atom": 0, "magnetic_order": "none"}, "notes_on_the_results": {"notes": ["The study in r²SCAN has these doubts. The closed shell at a charge of +1 came out unstable beside a stable open one, from whose structure it wasn't started. So a lower form or spin of it may have been missed, and its energy and levels aren't settled. The hybrid ran only on its structures, so a level beside a charge of +1 isn't settled here either.", "As the Fermi level rises through the gap, the defect's charge seems to go from +3 to +2, then 0, then −1, then −2. (+3/+2) lies 0.77 eV above the valence-band top and 4.53 eV below the conduction-band bottom. (+2/0) isn't settled, and came out 0.98 eV above the valence-band top and 4.32 eV below the conduction-band bottom. It takes more than one electron at once (negative U), and there the charge +1 lies 0.39 eV higher. (0/−1) lies 1.12 eV above the valence-band top and 4.18 eV below the conduction-band bottom. (−1/−2) lies 5.17 eV above the valence-band top and 0.13 eV below the conduction-band bottom.", "Counting from the valence-band top, the study from r²SCAN's energies, in the same gap, has (+3/+2) at 0.66 eV; (+2/0) at 0.87 eV; (0/−1) at 1.11 eV. Not all of that study's levels are settled.", "At a charge of −1, it has 6 O at 1.85 to 2.15 Å, where Ta had 6 O at 1.89 to 2.13 Å. At a charge of −2, with one unpaired electron and 87% of the atoms' spin on one Ti, it has 6 O at 1.91 to 2.18 Å, where Ta had 6 O at 1.89 to 2.13 Å. At a charge of 0, with one unpaired electron and 81% of the atoms' spin on one O, it has 6 O at 1.83 to 2.13 Å, where Ta had 6 O at 1.89 to 2.13 Å, and lies 0.3 Å off the site. At a charge of +2, with one unpaired electron and 85% of the atoms' spin on two O, it has 6 O at 1.84 to 2.12 Å, where Ta had 6 O at 1.89 to 2.13 Å, and lies 0.5 Å off the site, and one O atom has moved 1.5 Å off its site. At a charge of +3, it has 5 O at 1.82 to 2.10 Å, where Ta had 6 O at 1.89 to 2.13 Å, and lies 0.5 Å off the site, and one O atom has moved 1.6 Å off its site.", "At a charge of +2, HSE06 leaves a force of 1.6 eV/Å, net of any in the perfect cell, on an atom, so that state might gain up to some tenths of an eV by relaxing.", "Where Ti has a partly filled d or f shell, its levels are less sure, since its structures and spins are r²SCAN's, and a hybrid too can misplace such a shell. That near the conduction-band bottom, and at so high a charge, (−1/−2) may not lie in the gap at all, given the error of the correction for the cell's size.", "In the study in r²SCAN, the last hole at a charge of +3 is bound hardly more deeply, if at all, than one that traps itself in the perfect crystal, which gains 0.60 eV with its self-interaction avoided. So it may belong or pass to the host, and that charge may not be stable. In such a compound of Ta, HSE06's gap may be too wide as well as too narrow, and the levels' depths err with it."]}, "run_times": {"this_property": ["Our DFT code, r²SCAN single point (12 atoms, 72 k-points): 6 s on 4 vCPUs (AMD EPYC 9R45).", "Our DFT code, HSE06 single point with band energies (12 atoms, 36 k-points, bands at 8 k-points): 49 s on 16 vCPUs (AMD EPYC).", "Our DFT code, r²SCAN single point with band energies (12 atoms, 128 k-points, bands at 4 k-points): 11 s on 4 vCPUs (AMD EPYC).", "Our DFT code, r²SCAN DFPT Γ-point phonons, permittivity and Born charges with their ground state (12 atoms, 72 k-points, further k-points of its own for the field's response): 18 s on 16 vCPUs (AMD EPYC).", "pydefect, finite-size charge corrections, 24 runs: 2 to 4 s each on 4 vCPUs, summing to 62 s.", "Its runs, timed or not, include those on the perfect crystal, and the semilocal search for the defect's structures."]}}